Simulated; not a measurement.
{"material": "amorphous Hf₀.₇Ga₀.₃O₁.₃₅N₀.₃₄ on 4H-SiC", "family": "amorphous insulators on GaN and silicon carbide", "design": {"channel": "4H-SiC", "host": "Hf", "guest": "Ga", "share": 0.3, "nitrogen": 0.2}, "what": "one periodic stack of partly crystallised Hf₀.₇Ga₀.₃O₁.₃₅N₀.₃₄ and 4H-SiC(0001), with two interfaces", "formula": "Ga11Hf26C120H24N15O58Si120", "method": "Quenched from the melt with the learned potential PET-MAD, and partly relaxed in r²SCAN with the channel's inner planes held. The barriers use this stack's line-up, HSE06 edges for the channel, and dielectric-dependent PBE0 edges for the vibrating glass. The channel is two mirrored halves, whose backs are capped with hydrogen and face each other across a gap.", "check_against_measurements": {"summary": "Barriers for holes were compared with 18 photoemission values from three groups, mostly of simple oxides on GaN. A change of insulator within one group's values was 0.63 eV off, against 1.03 eV for predicting no change, but among the metal oxides alone it was hardly better than predicting no change. Barriers for electrons failed the same check (1.6 eV off, no better than no change), and oxynitrides, the interface's own dipole and the other properties are unchecked.", "properties": {"barrier for holes": {"bar": "missed, with an error in a change of 0.63 eV, where 0.5 was allowed and predicting no change gives 1.03", "least_change_taken_as_resolved": "0.65 eV"}}, "failed": {"barrier for electrons": "an error in a change of 1.63 eV, against a bar of 0.50 and 1.60 for predicting no change"}}, "known_limit": "Against 12 measured cases on GaN and SiC, ten of this method's conduction edges were within about 0.8 eV, as often high as low. MgO's was about 3 eV too low, and that of an oxide of Al and Ti 1.5 eV too high. So a change in the barrier for electrons between insulators was no better than predicting none.", "caveats": ["By our own rule, a cell is partly crystallised if its cations' strongest Bragg peak is over half a perfect crystal's. Glassy ones have 0.15 to 0.4 of it, and some lie between.", "The hybrid's gaps of these glasses can miss those of real films by about 2 eV either way. Silica's is 9.9 eV against a measured 8.9 (Afanas'ev and Stesmans, 2000), and MgO's barriers on GaN are 2.3 eV for holes and 0.1 for electrons, against a measured 1.2 and 2.8 (Supardan and colleagues, 2019)."], "against_photoemission": "This very pair wasn't compared. In the check's HfO₂ on 4H-SiC, the insulator's conduction edge over the channel's valence edge is 0.23 eV above one group's measured value, and the barrier for holes is 0.57 eV above one group's measured value. Nitrogen moves the valence edge, and this design may miss by another amount.", "quench_ps": 13.8, "partly_crystallised": true, "strongest_bragg_peak_of_the_cations": 0.554, "barriers_ev": {"electrons": 0.291, "holes": 1.164}, "r2scan_gap_at_one_k_point_ev": 2.654, "largest_force_left_ev_angstrom": 0.462, "structure_from_learned_potential": {"lattice_angstrom": [[9.228, 5.328, 0.0], [-9.228, 5.328, 0.0], [0.0, 0.0, 43.404]], "sites_fractional": [["Si", 0.0006, 0.5031, 0.6312], ["Si", 0.1731, 0.8384, 0.6311], ["Si", 0.996, 0.9996, 0.6315], ["Si", 0.1643, 0.3336, 0.6315], ["Si", 0.3318, 0.6674, 0.6302], ["Si", 0.3308, 0.169, 0.6309], ["Si", 0.5, 0.5045, 0.6327], ["Si", 0.6654, 0.836, 0.6324], ["Si", 0.5006, 0.004, 0.6327], ["Si", 0.6661, 0.3361, 0.6321], ["Si", 0.8365, 0.6688, 0.6323], ["Si", 0.8313, 0.1662, 0.6314], ["C", 0.1661, 0.668, 0.6166], ["C", 0.3369, 0.0051, 0.6169], ["C", 0.1642, 0.1668, 0.6166], ["C", 0.3333, 0.5011, 0.6168], ["C", 0.4999, 0.8365, 0.6175], ["C", 0.5, 0.3366, 0.6179], ["C", 0.6688, 0.6701, 0.6183], ["C", 0.8303, 0.0003, 0.617], ["C", 0.6662, 0.1695, 0.6177], ["C", 0.8329, 0.5011, 0.6175], ["C", 0.002, 0.834, 0.6174], ["C", 0.9975, 0.3344, 0.6174], ["Si", 0.1662, 0.6667, 0.5732], ["Si", 0.334, 0.0009, 0.5734], ["Si", 0.1662, 0.1665, 0.5734], ["Si", 0.3335, 0.5, 0.5735], ["Si", 0.5003, 0.8342, 0.5736], ["Si", 0.4999, 0.3339, 0.5738], ["Si", 0.6671, 0.6675, 0.574], ["Si", 0.8327, 0.9999, 0.5735], ["Si", 0.6663, 0.1671, 0.5737], ["Si", 0.8332, 0.5001, 0.5736], ["Si", 0.0002, 0.8333, 0.5737], ["Si", 0.9994, 0.3334, 0.5736], ["C", 0.1667, 0.5, 0.559], ["C", 0.3333, 0.8333, 0.559], ["C", 0.1667, 1.0, 0.559], ["C", 0.3333, 0.3333, 0.559], ["C", 0.5, 0.6667, 0.559], ["C", 0.5, 0.1667, 0.559], ["C", 0.6667, 0.5, 0.559], ["C", 0.8333, 0.8333, 0.559], ["C", 0.6667, 1.0, 0.559], ["C", 0.8333, 0.3333, 0.559], ["C", 0.0, 0.6667, 0.559], ["C", 0.0, 0.1667, 0.559], ["Si", 0.1667, 0.5, 0.5154], ["Si", 0.3333, 0.8333, 0.5154], ["Si", 0.1667, 1.0, 0.5154], ["Si", 0.3333, 0.3333, 0.5154], ["Si", 0.5, 0.6667, 0.5154], ["Si", 0.5, 0.1667, 0.5154], ["Si", 0.6667, 0.5, 0.5154], ["Si", 0.8333, 0.8333, 0.5154], ["Si", 0.6667, 1.0, 0.5154], ["Si", 0.8333, 0.3333, 0.5154], ["Si", 0.0, 0.6667, 0.5154], ["Si", 0.0, 0.1667, 0.5154], ["C", 0.1667, 0.6667, 0.5008], ["C", 0.3333, 0.0, 0.5008], ["C", 0.1667, 0.1667, 0.5008], ["C", 0.3333, 0.5, 0.5008], ["C", 0.5, 0.8333, 0.5008], ["C", 0.5, 0.3333, 0.5008], ["C", 0.6667, 0.6667, 0.5008], ["C", 0.8333, 0.0, 0.5008], ["C", 0.6667, 0.1667, 0.5008], ["C", 0.8333, 0.5, 0.5008], ["C", 0.0, 0.8333, 0.5008], ["C", 0.0, 0.3333, 0.5008], ["Si", 0.1667, 0.6667, 0.4573], ["Si", 0.3333, 0.0, 0.4573], ["Si", 0.1667, 0.1667, 0.4573], ["Si", 0.3333, 0.5, 0.4573], ["Si", 0.5, 0.8333, 0.4573], ["Si", 0.5, 0.3333, 0.4573], ["Si", 0.6667, 0.6667, 0.4573], ["Si", 0.8333, 0.0, 0.4573], ["Si", 0.6667, 0.1667, 0.4573], ["Si", 0.8333, 0.5, 0.4573], ["Si", 0.0, 0.8333, 0.4573], ["Si", 0.0, 0.3333, 0.4573], ["C", 1.0, 0.5, 0.443], ["C", 0.1667, 0.8333, 0.443], ["C", 0.0, 0.0, 0.443], ["C", 0.1667, 0.3333, 0.443], ["C", 0.3333, 0.6667, 0.443], ["C", 0.3333, 0.1667, 0.443], ["C", 0.5, 0.5, 0.443], ["C", 0.6667, 0.8333, 0.443], ["C", 0.5, 1.0, 0.443], ["C", 0.6667, 0.3333, 0.443], ["C", 0.8333, 0.6667, 0.443], ["C", 0.8333, 0.1667, 0.443], ["Si", 1.0, 0.5, 0.3993], ["Si", 0.1667, 0.8333, 0.3993], ["Si", 0.0, 0.0, 0.3993], ["Si", 0.1667, 0.3333, 0.3993], ["Si", 0.3333, 0.6667, 0.3993], ["Si", 0.3333, 0.1667, 0.3993], ["Si", 0.5, 0.5, 0.3993], ["Si", 0.6667, 0.8333, 0.3993], ["Si", 0.5, 1.0, 0.3993], ["Si", 0.6667, 0.3333, 0.3993], ["Si", 0.8333, 0.6667, 0.3993], ["Si", 0.8333, 0.1667, 0.3993], ["C", 0.1667, 0.6667, 0.3848], ["C", 0.3333, 0.0, 0.3848], ["C", 0.1667, 0.1667, 0.3848], ["C", 0.3333, 0.5, 0.3848], ["C", 0.5, 0.8333, 0.3848], ["C", 0.5, 0.3333, 0.3848], ["C", 0.6667, 0.6667, 0.3848], ["C", 0.8333, 0.0, 0.3848], ["C", 0.6667, 0.1667, 0.3848], ["C", 0.8333, 0.5, 0.3848], ["C", 0.0, 0.8333, 0.3848], ["C", 0.0, 0.3333, 0.3848], ["H", 0.1667, 0.6667, 0.3602], ["H", 0.3333, 0.0, 0.3602], ["H", 0.1667, 0.1667, 0.3602], ["H", 0.3333, 0.5, 0.3602], ["H", 0.5, 0.8333, 0.3602], ["H", 0.5, 0.3333, 0.3602], ["H", 0.6667, 0.6667, 0.3602], ["H", 0.8333, 0.0, 0.3602], ["H", 0.6667, 0.1667, 0.3602], ["H", 0.8333, 0.5, 0.3602], ["H", 0.0, 0.8333, 0.3602], ["H", 0.0, 0.3333, 0.3602], ["Si", 0.9973, 0.4983, 0.9996], ["Si", 0.1666, 0.8321, 0.0002], ["Si", 0.9974, 0.9991, 0.9994], ["Si", 0.1619, 0.3286, 0.9992], ["Si", 0.3307, 0.6662, 0.9998], ["Si", 0.3309, 0.1662, 0.0004], ["Si", 0.496, 0.4996, 0.9987], ["Si", 0.6642, 0.8305, 0.9993], ["Si", 0.4999, 0.0007, 0.9992], ["Si", 0.6674, 0.3341, 0.9997], ["Si", 0.83, 0.6644, 0.9997], ["Si", 0.8335, 0.1668, 0.9993], ["C", 0.1653, 0.666, 0.0143], ["C", 0.3323, 0.9998, 0.0143], ["C", 0.164, 0.1643, 0.0144], ["C", 0.3292, 0.4982, 0.0135], ["C", 0.4986, 0.8327, 0.0137], ["C", 0.4987, 0.3333, 0.0136], ["C", 0.6638, 0.6647, 0.0143], ["C", 0.8308, 0.9985, 0.0137], ["C", 0.6666, 0.1666, 0.0137], ["C", 0.8317, 0.4998, 0.0147], ["C", 0.9988, 0.8323, 0.0133], ["C", 0.9985, 0.3318, 0.0144], ["Si", 0.1665, 0.6665, 0.058], ["Si", 0.3332, 1.0, 0.058], ["Si", 0.166, 0.1662, 0.058], ["Si", 0.3325, 0.4997, 0.0576], ["Si", 0.4998, 0.8332, 0.0577], ["Si", 0.5, 0.3336, 0.0577], ["Si", 0.666, 0.6661, 0.0578], ["Si", 0.8329, 0.9998, 0.0576], ["Si", 0.6669, 0.1668, 0.0577], ["Si", 0.8329, 0.4999, 0.0579], ["Si", 0.9998, 0.8332, 0.0577], ["Si", 0.9998, 0.333, 0.0578], ["C", 0.1667, 0.5, 0.0724], ["C", 0.3333, 0.8333, 0.0724], ["C", 0.1667, 1.0, 0.0724], ["C", 0.3333, 0.3333, 0.0724], ["C", 0.5, 0.6667, 0.0724], ["C", 0.5, 0.1667, 0.0724], ["C", 0.6667, 0.5, 0.0724], ["C", 0.8333, 0.8333, 0.0724], ["C", 0.6667, 1.0, 0.0724], ["C", 0.8333, 0.3333, 0.0724], ["C", 0.0, 0.6667, 0.0724], ["C", 0.0, 0.1667, 0.0724], ["Si", 0.1667, 0.5, 0.116], ["Si", 0.3333, 0.8333, 0.116], ["Si", 0.1667, 1.0, 0.116], ["Si", 0.3333, 0.3333, 0.116], ["Si", 0.5, 0.6667, 0.116], ["Si", 0.5, 0.1667, 0.116], ["Si", 0.6667, 0.5, 0.116], ["Si", 0.8333, 0.8333, 0.116], ["Si", 0.6667, 1.0, 0.116], ["Si", 0.8333, 0.3333, 0.116], ["Si", 0.0, 0.6667, 0.116], ["Si", 0.0, 0.1667, 0.116], ["C", 0.1667, 0.6667, 0.1306], ["C", 0.3333, 0.0, 0.1306], ["C", 0.1667, 0.1667, 0.1306], ["C", 0.3333, 0.5, 0.1306], ["C", 0.5, 0.8333, 0.1306], ["C", 0.5, 0.3333, 0.1306], ["C", 0.6667, 0.6667, 0.1306], ["C", 0.8333, 0.0, 0.1306], ["C", 0.6667, 0.1667, 0.1306], ["C", 0.8333, 0.5, 0.1306], ["C", 0.0, 0.8333, 0.1306], ["C", 0.0, 0.3333, 0.1306], ["Si", 0.1667, 0.6667, 0.174], ["Si", 0.3333, 0.0, 0.174], ["Si", 0.1667, 0.1667, 0.174], ["Si", 0.3333, 0.5, 0.174], ["Si", 0.5, 0.8333, 0.174], ["Si", 0.5, 0.3333, 0.174], ["Si", 0.6667, 0.6667, 0.174], ["Si", 0.8333, 0.0, 0.174], ["Si", 0.6667, 0.1667, 0.174], ["Si", 0.8333, 0.5, 0.174], ["Si", 0.0, 0.8333, 0.174], ["Si", 0.0, 0.3333, 0.174], ["C", 1.0, 0.5, 0.1884], ["C", 0.1667, 0.8333, 0.1884], ["C", 0.0, 0.0, 0.1884], ["C", 0.1667, 0.3333, 0.1884], ["C", 0.3333, 0.6667, 0.1884], ["C", 0.3333, 0.1667, 0.1884], ["C", 0.5, 0.5, 0.1884], ["C", 0.6667, 0.8333, 0.1884], ["C", 0.5, 1.0, 0.1884], ["C", 0.6667, 0.3333, 0.1884], ["C", 0.8333, 0.6667, 0.1884], ["C", 0.8333, 0.1667, 0.1884], ["Si", 1.0, 0.5, 0.232], ["Si", 0.1667, 0.8333, 0.232], ["Si", 0.0, 0.0, 0.232], ["Si", 0.1667, 0.3333, 0.232], ["Si", 0.3333, 0.6667, 0.232], ["Si", 0.3333, 0.1667, 0.232], ["Si", 0.5, 0.5, 0.232], ["Si", 0.6667, 0.8333, 0.232], ["Si", 0.5, 1.0, 0.232], ["Si", 0.6667, 0.3333, 0.232], ["Si", 0.8333, 0.6667, 0.232], ["Si", 0.8333, 0.1667, 0.232], ["C", 0.1667, 0.6667, 0.2466], ["C", 0.3333, 0.0, 0.2466], ["C", 0.1667, 0.1667, 0.2466], ["C", 0.3333, 0.5, 0.2466], ["C", 0.5, 0.8333, 0.2466], ["C", 0.5, 0.3333, 0.2466], ["C", 0.6667, 0.6667, 0.2466], ["C", 0.8333, 0.0, 0.2466], ["C", 0.6667, 0.1667, 0.2466], ["C", 0.8333, 0.5, 0.2466], ["C", 0.0, 0.8333, 0.2466], ["C", 0.0, 0.3333, 0.2466], ["H", 0.1667, 0.6667, 0.2712], ["H", 0.3333, 0.0, 0.2712], ["H", 0.1667, 0.1667, 0.2712], ["H", 0.3333, 0.5, 0.2712], ["H", 0.5, 0.8333, 0.2712], ["H", 0.5, 0.3333, 0.2712], ["H", 0.6667, 0.6667, 0.2712], ["H", 0.8333, 0.0, 0.2712], ["H", 0.6667, 0.1667, 0.2712], ["H", 0.8333, 0.5, 0.2712], ["H", 0.0, 0.8333, 0.2712], ["H", 0.0, 0.3333, 0.2712], ["O", 0.4056, 0.8387, 0.7922], ["N", 0.836, 0.9948, 0.9086], ["Ga", 0.9212, 0.1477, 0.7561], ["Hf", 0.237, 0.6737, 0.7646], ["O", 0.0842, 0.6806, 0.7891], ["Ga", 0.6828, 0.511, 0.8248], ["O", 0.1922, 0.3501, 0.8421], ["Hf", 0.8416, 0.991, 0.8215], ["O", 0.8639, 0.6484, 0.8467], ["O", 0.546, 0.1304, 0.7823], ["O", 0.8856, 0.3903, 0.7866], ["Hf", 0.3847, 0.067, 0.8144], ["O", 0.4908, 0.3771, 0.7281], ["O", 0.0069, 0.5148, 0.67], ["O", 0.6595, 0.8396, 0.6713], ["N", 0.9966, 0.499, 0.9609], ["O", 0.32, 0.1708, 0.6694], ["N", 0.1485, 0.6556, 0.8981], ["O", 0.3296, 0.5037, 0.9071], ["Hf", 0.3242, 0.8216, 0.8747], ["O", 0.8317, 0.138, 0.8494], ["N", 0.0074, 0.3207, 0.9075], ["O", 0.328, 0.6711, 0.9609], ["O", 0.3335, 0.672, 0.6678], ["O", 0.9257, 0.8894, 0.79], ["Ga", 0.1463, 0.0121, 0.69], ["O", 0.3027, 0.5466, 0.7871], ["Hf", 0.1111, 0.025, 0.7565], ["Hf", 0.0152, 0.7866, 0.8153], ["Hf", 0.1461, 0.4569, 0.876], ["O", 0.6722, 0.1746, 0.9003], ["O", 0.3269, 1.0, 0.9017], ["N", 0.188, 0.8512, 0.6705], ["Ga", 0.8357, 0.9858, 0.6948], ["O", 0.72, 0.3608, 0.732], ["O", 0.8406, 0.653, 0.6708], ["O", 0.1817, 0.8334, 0.9611], ["Hf", 0.6886, 0.1874, 0.7018], ["Hf", 0.4795, 0.7024, 0.8173], ["O", 0.7859, 0.6025, 0.7875], ["O", 0.2974, 0.5057, 0.7197], ["O", 0.987, 0.996, 0.9614], ["Hf", 0.5246, 0.2119, 0.8766], ["O", 0.8498, 0.6446, 0.7304], ["Ga", 0.3461, 0.931, 0.7028], ["Ga", 0.1489, 0.6506, 0.9415], ["O", 0.3867, 0.2443, 0.7869], ["N", 0.5049, 0.5114, 0.6727], ["Hf", 0.8543, 0.8372, 0.9296], ["Hf", 0.7704, 0.7592, 0.7573], ["Hf", 0.8254, 0.307, 0.8266], ["Hf", 0.6552, 0.4871, 0.9322], ["Hf", 0.1429, 0.0092, 0.8771], ["O", 0.6781, 0.0093, 0.7223], ["Hf", 0.2813, 0.3545, 0.8034], ["Hf", 0.0878, 0.4288, 0.7017], ["Ga", 0.5127, 0.2484, 0.7534], ["O", 0.8433, 0.1762, 0.9613], ["Hf", 0.4746, 0.6947, 0.7001], ["N", 0.786, 0.0933, 0.7881], ["Ga", 0.9621, 0.6259, 0.8816], ["O", 0.2003, 0.1695, 0.7227], ["O", 0.6227, 0.7969, 0.7792], ["N", 0.6482, 0.3286, 0.8384], ["O", 0.509, 0.0179, 0.6712], ["O", 0.8196, 0.488, 0.907], ["O", 0.6584, 0.8179, 0.9613], ["N", 0.4863, 0.4971, 0.959], ["N", 0.4911, 0.3337, 0.907], ["O", 0.4929, 0.0048, 0.9617], ["O", 0.1535, 0.1521, 0.9084], ["Ga", 0.3405, 0.0075, 0.9439], ["O", 0.3315, 0.6668, 0.8495], ["O", 0.6696, 0.3397, 0.6711], ["O", 0.1959, 0.9656, 0.7928], ["O", 0.0062, 0.9771, 0.8433], ["O", 0.8165, 0.1533, 0.6697], ["O", 0.6267, 0.669, 0.7226], ["O", 0.9246, 0.2647, 0.7239], ["O", 0.6569, 0.8542, 0.8429], ["O", 0.392, 0.8011, 0.7284], ["O", 0.6792, 0.3449, 0.9616], ["Hf", 0.0283, 0.7038, 0.701], ["O", 0.9942, 0.8201, 0.9003], ["Hf", 0.3209, 0.3295, 0.93], ["Hf", 0.4916, 0.6786, 0.9311], ["N", 0.9825, 0.9902, 0.6704], ["O", 0.9801, 0.4628, 0.8524], ["O", 0.5121, 0.5294, 0.8198], ["O", 0.1785, 0.8549, 0.8484], ["O", 0.3266, 0.1601, 0.9618], ["Hf", 0.8543, 0.336, 0.9309], ["Ga", 0.8879, 0.5129, 0.7582], ["Ga", 0.9888, 0.1588, 0.9307], ["O", 0.1579, 0.3047, 0.9616], ["O", 0.1013, 0.2075, 0.7788], ["O", 0.485, 0.0121, 0.8508], ["N", 0.1562, 0.8985, 0.7262], ["N", 0.0708, 0.5808, 0.7315], ["Hf", 0.3247, 0.3432, 0.6968], ["O", 0.331, 0.1523, 0.8507], ["O", 0.4948, 0.8347, 0.9014], ["O", 0.4862, 0.1018, 0.7242], ["Hf", 0.6886, 0.006, 0.8837], ["Hf", 0.6669, 0.5077, 0.7018], ["Hf", 0.5906, 0.9765, 0.7656], ["N", 0.9013, 0.9662, 0.736], ["N", 0.1622, 0.3384, 0.6703], ["O", 0.8206, 0.6667, 0.9617], ["O", 0.665, 0.6698, 0.9117]]}, "structure_after_r2scan": {"lattice_angstrom": [[9.228, 5.328, 0.0], [-9.228, 5.328, 0.0], [0.0, 0.0, 43.404]], "sites_fractional": [["Si", 0.0013, 0.5024, 0.6308], ["Si", 0.172, 0.8371, 0.6313], ["Si", 0.9952, 0.001, 0.6333], ["Si", 0.1677, 0.3337, 0.6314], ["Si", 0.3312, 0.6664, 0.6304], ["Si", 0.3303, 0.1679, 0.631], ["Si", 0.4998, 0.504, 0.6328], ["Si", 0.6645, 0.8347, 0.6321], ["Si", 0.4994, 0.0008, 0.6313], ["Si", 0.6657, 0.3358, 0.6313], ["Si", 0.8366, 0.6681, 0.6319], ["Si", 0.833, 0.1694, 0.6316], ["C", 0.1662, 0.668, 0.6165], ["C", 0.3357, 0.0039, 0.6168], ["C", 0.1635, 0.1652, 0.6168], ["C", 0.3341, 0.5014, 0.6166], ["C", 0.4988, 0.8346, 0.6169], ["C", 0.4992, 0.3359, 0.6179], ["C", 0.6689, 0.6692, 0.6181], ["C", 0.8305, 0.0013, 0.6179], ["C", 0.666, 0.1689, 0.6175], ["C", 0.8332, 0.5005, 0.6171], ["C", 0.0015, 0.8356, 0.618], ["C", 0.9998, 0.3348, 0.6173], ["Si", 0.1665, 0.6667, 0.5732], ["Si", 0.3337, 0.0006, 0.5734], ["Si", 0.1659, 0.166, 0.5736], ["Si", 0.334, 0.5001, 0.5735], ["Si", 0.5, 0.8335, 0.5734], ["Si", 0.4996, 0.3339, 0.5738], ["Si", 0.6671, 0.6672, 0.574], ["Si", 0.8331, 0.0002, 0.5739], ["Si", 0.6665, 0.167, 0.5736], ["Si", 0.8334, 0.4999, 0.5734], ["Si", 0.0003, 0.8339, 0.574], ["Si", 0.0, 0.3335, 0.5736], ["C", 0.1667, 0.5, 0.559], ["C", 0.3333, 0.8333, 0.559], ["C", 0.1667, 1.0, 0.559], ["C", 0.3333, 0.3333, 0.559], ["C", 0.5, 0.6667, 0.559], ["C", 0.5, 0.1667, 0.559], ["C", 0.6667, 0.5, 0.559], ["C", 0.8333, 0.8333, 0.559], ["C", 0.6667, 1.0, 0.559], ["C", 0.8333, 0.3333, 0.559], ["C", 0.0, 0.6667, 0.559], ["C", 0.0, 0.1667, 0.559], ["Si", 0.1667, 0.5, 0.5154], ["Si", 0.3333, 0.8333, 0.5154], ["Si", 0.1667, 1.0, 0.5154], ["Si", 0.3333, 0.3333, 0.5154], ["Si", 0.5, 0.6667, 0.5154], ["Si", 0.5, 0.1667, 0.5154], ["Si", 0.6667, 0.5, 0.5154], ["Si", 0.8333, 0.8333, 0.5154], ["Si", 0.6667, 1.0, 0.5154], ["Si", 0.8333, 0.3333, 0.5154], ["Si", 0.0, 0.6667, 0.5154], ["Si", 0.0, 0.1667, 0.5154], ["C", 0.1667, 0.6667, 0.5008], ["C", 0.3333, 0.0, 0.5008], ["C", 0.1667, 0.1667, 0.5008], ["C", 0.3333, 0.5, 0.5008], ["C", 0.5, 0.8333, 0.5008], ["C", 0.5, 0.3333, 0.5008], ["C", 0.6667, 0.6667, 0.5008], ["C", 0.8333, 0.0, 0.5008], ["C", 0.6667, 0.1667, 0.5008], ["C", 0.8333, 0.5, 0.5008], ["C", 0.0, 0.8333, 0.5008], ["C", 0.0, 0.3333, 0.5008], ["Si", 0.1667, 0.6667, 0.4573], ["Si", 0.3333, 0.0, 0.4573], ["Si", 0.1667, 0.1667, 0.4573], ["Si", 0.3333, 0.5, 0.4573], ["Si", 0.5, 0.8333, 0.4573], ["Si", 0.5, 0.3333, 0.4573], ["Si", 0.6667, 0.6667, 0.4573], ["Si", 0.8333, 0.0, 0.4573], ["Si", 0.6667, 0.1667, 0.4573], ["Si", 0.8333, 0.5, 0.4573], ["Si", 0.0, 0.8333, 0.4573], ["Si", 0.0, 0.3333, 0.4573], ["C", 1.0, 0.5, 0.443], ["C", 0.1667, 0.8333, 0.443], ["C", 0.0, 0.0, 0.443], ["C", 0.1667, 0.3333, 0.443], ["C", 0.3333, 0.6667, 0.443], ["C", 0.3333, 0.1667, 0.443], ["C", 0.5, 0.5, 0.443], ["C", 0.6667, 0.8333, 0.443], ["C", 0.5, 1.0, 0.443], ["C", 0.6667, 0.3333, 0.443], ["C", 0.8333, 0.6667, 0.443], ["C", 0.8333, 0.1667, 0.443], ["Si", 1.0, 0.5, 0.3993], ["Si", 0.1667, 0.8333, 0.3993], ["Si", 0.0, 0.0, 0.3993], ["Si", 0.1667, 0.3333, 0.3993], ["Si", 0.3333, 0.6667, 0.3993], ["Si", 0.3333, 0.1667, 0.3993], ["Si", 0.5, 0.5, 0.3993], ["Si", 0.6667, 0.8333, 0.3993], ["Si", 0.5, 1.0, 0.3993], ["Si", 0.6667, 0.3333, 0.3993], ["Si", 0.8333, 0.6667, 0.3993], ["Si", 0.8333, 0.1667, 0.3993], ["C", 0.1667, 0.6667, 0.3848], ["C", 0.3333, 0.0, 0.3848], ["C", 0.1667, 0.1667, 0.3848], ["C", 0.3333, 0.5, 0.3848], ["C", 0.5, 0.8333, 0.3848], ["C", 0.5, 0.3333, 0.3848], ["C", 0.6667, 0.6667, 0.3848], ["C", 0.8333, 0.0, 0.3848], ["C", 0.6667, 0.1667, 0.3848], ["C", 0.8333, 0.5, 0.3848], ["C", 0.0, 0.8333, 0.3848], ["C", 0.0, 0.3333, 0.3848], ["H", 0.1667, 0.6667, 0.3602], ["H", 0.3333, 0.0, 0.3602], ["H", 0.1667, 0.1667, 0.3602], ["H", 0.3333, 0.5, 0.3602], ["H", 0.5, 0.8333, 0.3602], ["H", 0.5, 0.3333, 0.3602], ["H", 0.6667, 0.6667, 0.3602], ["H", 0.8333, 0.0, 0.3602], ["H", 0.6667, 0.1667, 0.3602], ["H", 0.8333, 0.5, 0.3602], ["H", 0.0, 0.8333, 0.3602], ["H", 0.0, 0.3333, 0.3602], ["Si", 0.9988, 0.4973, 0.9996], ["Si", 0.168, 0.8311, 0.0001], ["Si", 0.9993, 0.9985, 0.0001], ["Si", 0.1638, 0.3273, 0.9993], ["Si", 0.3323, 0.6651, 0.0001], ["Si", 0.3323, 0.1645, 0.0005], ["Si", 0.4979, 0.4975, 0.9988], ["Si", 0.6658, 0.8294, 0.9998], ["Si", 0.5011, 0.9998, 0.9994], ["Si", 0.6688, 0.3328, 0.9999], ["Si", 0.8314, 0.6632, 0.0002], ["Si", 0.8347, 0.1661, 0.9997], ["C", 0.1665, 0.6653, 0.0142], ["C", 0.3331, 0.9985, 0.0143], ["C", 0.1659, 0.1636, 0.0147], ["C", 0.331, 0.4973, 0.0135], ["C", 0.4999, 0.8319, 0.0137], ["C", 0.4999, 0.3316, 0.0137], ["C", 0.665, 0.6635, 0.0145], ["C", 0.832, 0.9979, 0.0139], ["C", 0.6675, 0.1656, 0.0139], ["C", 0.8331, 0.4988, 0.0148], ["C", 0.0003, 0.8313, 0.0134], ["C", 0.0003, 0.3313, 0.0144], ["Si", 0.1666, 0.6663, 0.0579], ["Si", 0.3332, 0.9997, 0.058], ["Si", 0.1664, 0.1661, 0.058], ["Si", 0.3328, 0.4994, 0.0575], ["Si", 0.5001, 0.8331, 0.0577], ["Si", 0.5002, 0.3333, 0.0576], ["Si", 0.6661, 0.6657, 0.0578], ["Si", 0.833, 0.9997, 0.0577], ["Si", 0.667, 0.1666, 0.0577], ["Si", 0.8331, 0.4996, 0.058], ["Si", 0.0002, 0.8329, 0.0577], ["Si", 0.0002, 0.333, 0.0578], ["C", 0.1667, 0.5, 0.0724], ["C", 0.3333, 0.8333, 0.0724], ["C", 0.1667, 1.0, 0.0724], ["C", 0.3333, 0.3333, 0.0724], ["C", 0.5, 0.6667, 0.0724], ["C", 0.5, 0.1667, 0.0724], ["C", 0.6667, 0.5, 0.0724], ["C", 0.8333, 0.8333, 0.0724], ["C", 0.6667, 1.0, 0.0724], ["C", 0.8333, 0.3333, 0.0724], ["C", 0.0, 0.6667, 0.0724], ["C", 0.0, 0.1667, 0.0724], ["Si", 0.1667, 0.5, 0.116], ["Si", 0.3333, 0.8333, 0.116], ["Si", 0.1667, 1.0, 0.116], ["Si", 0.3333, 0.3333, 0.116], ["Si", 0.5, 0.6667, 0.116], ["Si", 0.5, 0.1667, 0.116], ["Si", 0.6667, 0.5, 0.116], ["Si", 0.8333, 0.8333, 0.116], ["Si", 0.6667, 1.0, 0.116], ["Si", 0.8333, 0.3333, 0.116], ["Si", 0.0, 0.6667, 0.116], ["Si", 0.0, 0.1667, 0.116], ["C", 0.1667, 0.6667, 0.1306], ["C", 0.3333, 0.0, 0.1306], ["C", 0.1667, 0.1667, 0.1306], ["C", 0.3333, 0.5, 0.1306], ["C", 0.5, 0.8333, 0.1306], ["C", 0.5, 0.3333, 0.1306], ["C", 0.6667, 0.6667, 0.1306], ["C", 0.8333, 0.0, 0.1306], ["C", 0.6667, 0.1667, 0.1306], ["C", 0.8333, 0.5, 0.1306], ["C", 0.0, 0.8333, 0.1306], ["C", 0.0, 0.3333, 0.1306], ["Si", 0.1667, 0.6667, 0.174], ["Si", 0.3333, 0.0, 0.174], ["Si", 0.1667, 0.1667, 0.174], ["Si", 0.3333, 0.5, 0.174], ["Si", 0.5, 0.8333, 0.174], ["Si", 0.5, 0.3333, 0.174], ["Si", 0.6667, 0.6667, 0.174], ["Si", 0.8333, 0.0, 0.174], ["Si", 0.6667, 0.1667, 0.174], ["Si", 0.8333, 0.5, 0.174], ["Si", 0.0, 0.8333, 0.174], ["Si", 0.0, 0.3333, 0.174], ["C", 1.0, 0.5, 0.1884], ["C", 0.1667, 0.8333, 0.1884], ["C", 0.0, 0.0, 0.1884], ["C", 0.1667, 0.3333, 0.1884], ["C", 0.3333, 0.6667, 0.1884], ["C", 0.3333, 0.1667, 0.1884], ["C", 0.5, 0.5, 0.1884], ["C", 0.6667, 0.8333, 0.1884], ["C", 0.5, 1.0, 0.1884], ["C", 0.6667, 0.3333, 0.1884], ["C", 0.8333, 0.6667, 0.1884], ["C", 0.8333, 0.1667, 0.1884], ["Si", 1.0, 0.5, 0.232], ["Si", 0.1667, 0.8333, 0.232], ["Si", 0.0, 0.0, 0.232], ["Si", 0.1667, 0.3333, 0.232], ["Si", 0.3333, 0.6667, 0.232], ["Si", 0.3333, 0.1667, 0.232], ["Si", 0.5, 0.5, 0.232], ["Si", 0.6667, 0.8333, 0.232], ["Si", 0.5, 1.0, 0.232], ["Si", 0.6667, 0.3333, 0.232], ["Si", 0.8333, 0.6667, 0.232], ["Si", 0.8333, 0.1667, 0.232], ["C", 0.1667, 0.6667, 0.2466], ["C", 0.3333, 0.0, 0.2466], ["C", 0.1667, 0.1667, 0.2466], ["C", 0.3333, 0.5, 0.2466], ["C", 0.5, 0.8333, 0.2466], ["C", 0.5, 0.3333, 0.2466], ["C", 0.6667, 0.6667, 0.2466], ["C", 0.8333, 0.0, 0.2466], ["C", 0.6667, 0.1667, 0.2466], ["C", 0.8333, 0.5, 0.2466], ["C", 0.0, 0.8333, 0.2466], ["C", 0.0, 0.3333, 0.2466], ["H", 0.1667, 0.6667, 0.2712], ["H", 0.3333, 0.0, 0.2712], ["H", 0.1667, 0.1667, 0.2712], ["H", 0.3333, 0.5, 0.2712], ["H", 0.5, 0.8333, 0.2712], ["H", 0.5, 0.3333, 0.2712], ["H", 0.6667, 0.6667, 0.2712], ["H", 0.8333, 0.0, 0.2712], ["H", 0.6667, 0.1667, 0.2712], ["H", 0.8333, 0.5, 0.2712], ["H", 0.0, 0.8333, 0.2712], ["H", 0.0, 0.3333, 0.2712], ["O", 0.4367, 0.799, 0.7885], ["N", 0.839, 0.9935, 0.9105], ["Ga", 0.9564, 0.1632, 0.7632], ["Hf", 0.2602, 0.6353, 0.7621], ["O", 0.1305, 0.6611, 0.7905], ["Ga", 0.7063, 0.4907, 0.8241], ["O", 0.2214, 0.3466, 0.8464], ["Hf", 0.8372, 0.9514, 0.8228], ["O", 0.8834, 0.6349, 0.8456], ["O", 0.5586, 0.0999, 0.778], ["O", 0.9171, 0.3567, 0.7824], ["Hf", 0.4201, 0.0782, 0.8135], ["O", 0.5008, 0.3693, 0.727], ["O", 0.0078, 0.5116, 0.6696], ["O", 0.6495, 0.8294, 0.6701], ["N", 0.9988, 0.4977, 0.9606], ["O", 0.3213, 0.1687, 0.6694], ["N", 0.1501, 0.6497, 0.898], ["O", 0.3356, 0.5013, 0.9077], ["Hf", 0.3328, 0.8139, 0.875], ["O", 0.8317, 0.1106, 0.8495], ["N", 0.0126, 0.3169, 0.9075], ["O", 0.3308, 0.6685, 0.961], ["O", 0.3302, 0.6655, 0.6682], ["O", 0.9517, 0.8581, 0.7915], ["Ga", 0.1494, 0.0011, 0.6905], ["O", 0.3234, 0.5165, 0.7895], ["Hf", 0.1233, 0.0085, 0.7593], ["Hf", 0.0497, 0.7595, 0.8138], ["Hf", 0.1505, 0.4492, 0.8751], ["O", 0.677, 0.1691, 0.9003], ["O", 0.3395, 0.0024, 0.9013], ["N", 0.1851, 0.8473, 0.6709], ["Ga", 0.8748, 0.025, 0.7025], ["O", 0.7231, 0.3333, 0.732], ["O", 0.8412, 0.6511, 0.6703], ["O", 0.1853, 0.8322, 0.9607], ["Hf", 0.664, 0.1675, 0.6976], ["Hf", 0.4918, 0.6807, 0.8198], ["O", 0.8119, 0.5691, 0.786], ["O", 0.2909, 0.4943, 0.7222], ["O", 0.9915, 0.9952, 0.962], ["Hf", 0.5329, 0.207, 0.8774], ["O", 0.8459, 0.6239, 0.7285], ["Ga", 0.3358, 0.9084, 0.7045], ["Ga", 0.1539, 0.6473, 0.9416], ["O", 0.422, 0.2426, 0.786], ["N", 0.5039, 0.511, 0.6734], ["Hf", 0.8578, 0.836, 0.9309], ["Hf", 0.7907, 0.7442, 0.758], ["Hf", 0.8353, 0.2733, 0.8234], ["Hf", 0.6611, 0.4849, 0.9323], ["Hf", 0.1541, 0.0107, 0.8759], ["O", 0.6929, 0.0152, 0.7216], ["Hf", 0.3092, 0.3364, 0.8086], ["Hf", 0.0885, 0.4168, 0.7005], ["Ga", 0.5271, 0.2367, 0.7511], ["O", 0.8445, 0.1766, 0.9617], ["Hf", 0.4877, 0.6903, 0.6973], ["N", 0.8042, 0.0804, 0.7913], ["Ga", 0.9712, 0.6414, 0.8845], ["O", 0.2073, 0.1537, 0.7244], ["O", 0.6721, 0.791, 0.7883], ["N", 0.6541, 0.2984, 0.8354], ["O", 0.5057, 0.0076, 0.6698], ["O", 0.8245, 0.4865, 0.9064], ["O", 0.6609, 0.8147, 0.9618], ["N", 0.4902, 0.4928, 0.9589], ["N", 0.4971, 0.3301, 0.9067], ["O", 0.4954, 0.0037, 0.9619], ["O", 0.1591, 0.1456, 0.9087], ["Ga", 0.3449, 0.0069, 0.9437], ["O", 0.3389, 0.6598, 0.8499], ["O", 0.6658, 0.3389, 0.6705], ["O", 0.2257, 0.9547, 0.7939], ["O", 0.0149, 0.9832, 0.8445], ["O", 0.8257, 0.1739, 0.6699], ["O", 0.6277, 0.6686, 0.7263], ["O", 0.9689, 0.2332, 0.7237], ["O", 0.6549, 0.832, 0.8479], ["O", 0.3994, 0.7895, 0.7272], ["O", 0.6818, 0.3435, 0.9618], ["Hf", 0.0248, 0.6858, 0.701], ["O", 0.9996, 0.823, 0.901], ["Hf", 0.3248, 0.3268, 0.9296], ["Hf", 0.4956, 0.6742, 0.9317], ["N", 0.9857, 0.996, 0.6728], ["O", 0.9919, 0.429, 0.8471], ["O", 0.5375, 0.5131, 0.8221], ["O", 0.178, 0.8425, 0.8513], ["O", 0.3289, 0.1577, 0.9618], ["Hf", 0.8596, 0.3321, 0.9309], ["Ga", 0.8919, 0.4782, 0.7572], ["Ga", 0.9971, 0.1572, 0.9309], ["O", 0.1626, 0.3034, 0.9616], ["O", 0.1299, 0.1947, 0.7831], ["O", 0.4881, 0.0005, 0.8499], ["N", 0.152, 0.8788, 0.7269], ["N", 0.069, 0.5616, 0.7316], ["Hf", 0.3228, 0.3305, 0.6991], ["O", 0.3417, 0.1531, 0.8483], ["O", 0.4966, 0.8305, 0.9028], ["O", 0.4703, 0.092, 0.7206], ["Hf", 0.6938, 0.9972, 0.8844], ["Hf", 0.6665, 0.5054, 0.7002], ["Hf", 0.6193, 0.9565, 0.766], ["N", 0.9104, 0.9571, 0.7419], ["N", 0.175, 0.3374, 0.6701], ["O", 0.8235, 0.6642, 0.9621], ["O", 0.6707, 0.6685, 0.9123]]}, "definitions": "The barrier for holes is the channel's valence edge less the insulator's, and that for electrons is the insulator's conduction edge less the channel's. By our own rule, the glass's valence edge passes over one filled level for every 20 anions, which in oxides usually puts it 0.2 to 0.7 eV under the highest, and with nitrogen can put it further. Its conduction edge passes over up to as many empty levels that are spread over fewer than ten atoms.", "run_times": ["r²SCAN and HSE06 on the channel's crystal (8 atoms): 8 s on 16 vCPUs (Intel Xeon).", "melt, quench and vibrations of the glass with PET-MAD, 6 runs (107 atoms): 1,908 to 2,082 s each on 4 vCPUs (AMD EPYC).", "r²SCAN relaxation of the glass in the DFT code, 6 runs (107 atoms): 168 to 627 s each on 16 vCPUs (AMD EPYC, Intel Xeon).", "levels of the glass in the DFT code, once with HSE06 and twice with dielectric-dependent PBE0, 6 runs (107 atoms): 485 to 1,202 s each on 16 vCPUs (AMD EPYC, Intel Xeon).", "melt and quench of the insulator on the channel with PET-MAD, 10 runs (278 atoms): 1,210 to 4,407 s each on 16 vCPUs (AMD EPYC).", "r²SCAN relaxation of the stack in the DFT code, 10 runs (374 atoms): 203 to 678 s each on 16 vCPUs (AMD EPYC, Intel Xeon)."]}